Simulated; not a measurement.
{"formula": "La2Ni3Ga", "space_group": "Fmmm", "property": "electric field gradients and quadrupole couplings", "method": {"name": "r²SCAN", "program": "our DFT code", "known_error": "In our tests on 74 crystals, 83 quadrupole couplings of various elements lay typically 10% from the measured ones, and within 25% four times in five, though small ones can be far off."}, "notes": ["The gradients are for atoms at rest. Vzz is the tensor's principal value of largest size. A coupling is the size of eQVzz/h, for the isotope's tabulated quadrupole moment Q (Stone, IAEA, INDC(NDS)-0833, 2021). A site's number counts its element's sites in the structure's order."], "caution": "Some of these results are doubtful; see the notes after them.", "values": {"sites": {"La1": {"Vzz_1e21_V_per_m2": -6.17, "asymmetry": 0.28, "isotope": "139La", "quadrupole_coupling_size_MHz": 30.7, "highest_NQR_line_MHz": 6.53}, "La2": {"Vzz_1e21_V_per_m2": -6.01, "asymmetry": 0.26, "isotope": "139La", "quadrupole_coupling_size_MHz": 29.9, "highest_NQR_line_MHz": 6.37}, "Ni1": {"Vzz_1e21_V_per_m2": 3.06, "asymmetry": 0.06, "isotope": "61Ni", "quadrupole_coupling_size_MHz": 12.0, "highest_NQR_line_MHz": 5.99}, "Ni2": {"Vzz_1e21_V_per_m2": 3.11, "asymmetry": 0.39, "isotope": "61Ni", "quadrupole_coupling_size_MHz": 12.2, "highest_NQR_line_MHz": 6.25}, "Ga": {"Vzz_1e21_V_per_m2": 7.21, "asymmetry": 0.15, "Vzz_axis": "along a", "isotope": "69Ga", "quadrupole_coupling_size_MHz": 29.8, "highest_NQR_line_MHz": 15.0}}}, "structure": {"cell": {"a": 8.144, "b": 8.36, "c": 14.224}, "sites": [["La", "8f", 0.25, 0.25, 0.25], ["La", "8g", 0.2418, 0, 0], ["Ni", "8i", 0, 0, 0.1647], ["Ni", "16m", 0, 0.2508, 0.4168], ["Ga", "8i", 0, 0, 0.334]], "relaxed_in": "r²SCAN", "starting_structure": "a calculated one from the Alexandria database"}, "ground_state": {"method": "r²SCAN", "program": "our DFT code", "energy_above_hull_meV_per_atom": 76, "magnetic_order": "none"}, "notes_on_the_results": {"notes": ["By Löwdin's projections, Ga's p orbital along the axis of Vzz holds 0.75 electrons, and the two across it 0.84 each on average. These counts move charge from anions to cations, so they compare only between sites with like neighbours, and to about 0.03 electron. In our tests an imbalance of under 0.2 electron followed the gradient poorly.", "The gradient at Ni1 and Ni2 is less sure than the known error says. In our repeats of gradients over 0.3 × 10²¹ V/m² that passed our other checks, our DFT code's and VASP's sizes differed by over a quarter at 17 of 48 sites of Ni and 12 of 44 of Ir, against 4% of all others.", "At La1, La2, Ni1 and Ni2, a coarser mesh of k-points may change the gradient by up to a quarter, or by 0.04 × 10²¹ V/m² where it is small.", "The remaining notes are on the crystal's structure and ground state.", "Another structure of this formula, one from Alexandria in space group P6_3/mmc, lies 19 meV per atom below the crystal."]}, "run_times": {"this_property": ["Our DFT code, r²SCAN single point with electric field gradients (12 atoms, 864 k-points): 53 s on 16 vCPUs (Intel Xeon).", "Our DFT code, r²SCAN single point with electric field gradients (12 atoms, 360 k-points): 70 s on 4 vCPUs (Intel Xeon).", "Our DFT code, r²SCAN single point (12 atoms, 360 k-points): 1.9 min on 4 vCPUs (Intel Xeon).", "Together these used 26 vCPU-minutes."]}}